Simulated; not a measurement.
{"formula": "CoZrF6", "space_group": "R-3", "property": "relaxed structure and formation energy", "method": {"name": "r²SCAN+U (U = 2.3 eV on Co)", "program": "dft", "known_error": "On oxides and halides with a U in our tests, it missed measured formation enthalpies by 0.03 eV per atom and volumes by 1% on average. Its competing phases and elements may have used any of our builds. Put on one zero, their energies agreed within 0.13 meV per atom in nine of ten, but about one magnetic run in fifty ended in another state."}, "notes": ["The hull is built from a list of measured and predicted phases of these elements, in the same method. Most of those were relaxed by a learned potential and then loosely by DFT, which in a few left the potential's cell as it was.", "The energies of the metals with a U, and of O₂, F₂ and Cl₂, each have a shift that is fitted to measured formation enthalpies.", "In our tests on fluorides of Cr and Co, the method favoured the metal's higher valence by about 0.2 eV per metal atom, which bears on the energy above the hull.", "The formation energy is relative to Co's fitted energy, ω-Zr (not its usual form) and F₂'s fitted energy.", "Its gap is called direct or indirect in the zone of the magnetic cell, which is twice as large as the crystal's primitive cell and folds its bands.", "In our tests on five chlorides and bromides, the gap in r²SCAN with a U was up to 1.5 eV too narrow. We have tested no fluoride, whose gap may be several eV too narrow.", "r²SCAN+U can choose the wrong magnetic order, or give one to a crystal that really has none."], "caution": "Some of these results are doubtful; see the notes after them.", "structure": {"cell": {"a": 5.481, "c": 13.91}, "sites": [["Co", "3a", 0, 0, 0], ["Zr", "3b", 0, 0, 0.5], ["F", "18f", -0.0029, 0.4075, 0.7498]], "relaxed_in": "r²SCAN+U (U = 2.3 eV on Co)", "before_relaxation": {"source": "a measured one from the Crystallography Open Database", "space_group": "R-3", "cell": {"a": 5.466, "c": 13.982}, "sites": [["Co", "3a", 0, 0, 0], ["Zr", "3b", 0, 0, 0.5], ["F", "18f", 0.0003, 0.4177, 0.7507]]}}, "values": {"formation_energy_eV_per_atom": -3.404, "energy_above_hull_meV_per_atom": 21, "band_gap_eV": 4.0, "gap_is_direct": false, "least_direct_gap_eV": 4.07, "density_g_per_cm3": 3.64, "volume_Å3_per_atom": 15.08, "magnetic_order": "antiferromagnetic", "kind_of_order_is_decided_in_this_method": true, "net_moment_μB_per_formula_unit": 0.0, "dimensions_of_bonding": 3, "is_polar": false, "nearest_neighbours_Å": {"Zr–F": 2.02, "Co–F": 2.03}, "neighbours": {"Co": "6 F at 2.03 Å [CoF₆ octahedron]", "Zr": "6 F at 2.02 Å [ZrF₆ octahedron]", "F": "1 Zr at 2.02 Å and 1 Co at 2.03 Å (Zr–F–Co 151°)"}, "shortest_distances_of_other_pairs_Å": {"Co–Zr": 3.92}, "lowest_mixture_of_other_formulas": [{"formula": "ZrF4", "space_group": "P2_1/c", "share_of_atoms": 0.625, "formation_energy_eV_per_atom": -4.062, "structure_is_from": "the Materials Project"}, {"formula": "CoF2", "space_group": "P4_2/mnm", "share_of_atoms": 0.375, "formation_energy_eV_per_atom": -2.363, "structure_is_from": "the Materials Project"}], "energy_above_that_mixture_meV_per_atom": 21}, "measured": ["Measured at an unlisted temperature: a = 5.466 Å and c = 13.982 Å (Rodriguez et al., Journal of Physics Condensed Matter, 1990; COD 1008794). The relaxed volume is the same. In the measured cell, the relaxed fractional coordinates put every atom within 0.06 Å of its measured place.", "Measured: volume 15.07 Å³/atom (diffraction)."], "notes_on_the_results": {"notes": ["DFT reaches this structure both by itself and after a learned potential has taken the relaxation's first steps. No distortion of lower symmetry was looked for, except any that an order of spins or orbitals brings, so the crystal may be unstable against one.", "Through its 6 F, Co shares corners with 6 Zr. Through its 6 F, Zr shares corners with 6 Co.", "Another structure of this formula, a measured one (COD 1008795) in space group Fm-3m, lies 3 meV per atom above the crystal, which counts as a tie, and its volume is about 10% larger.", "Occupations of the d shells' natural orbitals, out of 1 for each spin, with U = 2.3 eV on Co: Co, majority 1.00 × 3, 0.99 × 2 and minority 1.00 × 2, 0.08 × 2, 0.03.", "The electrons with a U may settle in several states, and this is the lowest that a search found in this cell."]}, "run_times": {"relaxation_and_ground_state": ["r²SCAN+U single point, 14 runs: from 6 s (8 atoms, 98 k-points, light settings) to 25 s (8 atoms, 400 k-points, spin-polarised) on 4 vCPUs (AMD EPYC), summing to 2.8 min.", "r²SCAN+U single point, 3 runs (16 atoms, spin-polarised): from 9 s (54 k-points, light settings) to 33 s (200 k-points) on 16 vCPUs (AMD EPYC), summing to 51 s.", "r²SCAN+U search for the lowest filling of the orbitals, 3 runs (spin-polarised, light settings): from 9 s (16 atoms, 12 k-points) to 97 s (8 atoms, 3×3×3 k-mesh) on 4 vCPUs (AMD EPYC), summing to 2.1 min.", "r²SCAN+U relaxation, 2 runs (8 atoms, 4×4×4 k-mesh, spin-polarised): 10 s (4 steps) and 22 s (10 steps) on 4 vCPUs (AMD EPYC).", "r²SCAN+U single point with band energies, 2 runs (16 atoms, 200 k-points, spin-polarised): 30 s (bands at 28 k-points) and 37 s (bands at 132 k-points) on 16 vCPUs (AMD EPYC).", "Together these used 53 vCPU-minutes."]}}